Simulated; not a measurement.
{"formula": "Ta2MnFe3", "space_group": "R-3m", "property": "magnetic moments under pressure", "method": {"name": "r²SCAN, from cells of slightly less and more volume with the shape and atoms relaxed, at 0 K", "program": "dft", "known_error": "In our tests of r²SCAN on three strongly magnetic metals, the net moment's fall with pressure was within 12% of the measured one in two of them, but three times too small in YFe₂, and in 29 crystals whose d ln m/d ln V was 1 or more, another meta-GGA found no magnetic order in half, and typically differed by a factor of two in the rest."}, "notes": ["The values leave out spin–orbit coupling.", "The remaining notes are on the crystal's structure and ground state.", "r²SCAN puts the magnetic metals Cr, Fe and Co too low in energy beside many of their compounds, so one that has been made can seem unstable, most of all where that element is among its competing phases.", "r²SCAN can give a metal moments that are too large, or that the real one lacks, and can choose the wrong order."], "values": {"log_moment_slope_with_log_volume": 1.92, "hydrostatic_bulk_modulus_GPa": 188}, "structure": {"cell": {"a": 4.825, "c": 11.995}, "sites": [["Ta", "6c", 0, 0, 0.3754], ["Mn", "3a", 0, 0, 0], ["Fe", "9d", 0.5, 0, 0.5]], "relaxed_in": "r²SCAN", "starting_structure": "a calculated one from the Alexandria database"}, "ground_state": {"method": "r²SCAN", "program": "dft", "energy_above_hull_meV_per_atom": 18, "magnetic_order": "ferromagnetic"}, "notes_on_the_results": {"notes": ["With 2% less and more volume (steps of 0.02 in ln V), and the shape and atoms relaxed, in the same magnetic order, the pressure changes by +3.99 and −3.52 GPa, which is a bulk modulus of 188 GPa. Each 1% of volume changes a by 0.32% and c by 0.37%.", "The integral of the spin density's size, which is 1.79 μB per atom, changes by −3.70% when squeezed and by +3.98% when stretched, so d ln m/d ln V is 1.92. The net moment changes by −0.203 and +0.204 μB per formula unit."]}, "run_times": {"this_property": ["r²SCAN relaxation in a fixed cell, 5 runs (6 atoms, 10×10×10 k-mesh, spin-polarised): from 7 s (1 step) to 15 s (3 steps) on 16 vCPUs, summing to 58 s."]}}